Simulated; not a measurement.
{"formula": "C7H8BrNO", "space_group": "P-1", "property": "orbital make-up of the electronic states", "method": {"name": "r²SCAN+rVV10, with Löwdin's projections of the states", "program": "our DFT code", "known_error": "In our tests on 61 crystals, our DFT code and VASP agreed within 0.05 eV on a centre and 1 point on a share nine times in ten, but another choice of orbitals often changes a share by 10 to 60% of itself, and typically moves a centre by 0.1 eV, or by 0.3 for an early metal's d and 0.7 for a metal's p."}, "notes": ["Our DFT code projects the states on free atoms' orbitals, made orthogonal by Löwdin's method, and our own script averages over energy, so counts and shares are approximate.", "A shell's centre is the mean energy of the middle 80% of its filled states, over all its element's atoms, and its marks are the means around their 10% and 90% points. Its count includes its share of the bonds, so a formally empty shell has one too.", "Energies are from the valence-band top, and states are counted down to −12 eV. A shell may have gaps between its marks, so its centre is a mean and needn't be a level. Weight in a distant band can pull a mark far out, and the centre too.", "The shares of the highest filled and the lowest empty state are means over any states that are degenerate with them. Those within 0.3 eV can differ, since a flatter band nearby can outweigh that state.", "The rest of the states lies in shells that aren't named, such as most elements' outer s, or in no orbital, as between the atoms.", "These states are calculated without spin–orbit coupling, which would split Br 4p.", "The remaining notes are on the crystal's structure and ground state.", "In a crystal of molecules, the gap in r²SCAN+rVV10 was typically 35 to 45% narrower than by G₀W₀ in our tests."], "caution": "Some of these results are doubtful; see the notes after them.", "structure": {"cell": {"a": 7.626, "b": 8.921, "c": 11.355, "alpha": 75.5, "beta": 79.59, "gamma": 90.02}, "sites": [["C", "2i", 0.0226, 0.3221, 0.145], ["C", "2i", 0.0487, 0.1672, 0.1468], ["C", "2i", 0.0973, 0.9393, 0.8021], ["C", "2i", 0.1469, 0.6371, 0.8115], ["C", "2i", 0.195, 0.6983, 0.3894], ["C", "2i", 0.2239, 0.1171, 0.0905], ["C", "2i", 0.2431, 0.5571, 0.4555], ["C", "2i", 0.2656, 0.8857, 0.7642], ["C", "2i", 0.2851, 0.6443, 0.2019], ["C", "2i", 0.3052, 0.6988, 0.0645], ["C", "2i", 0.3171, 0.4533, 0.3898], ["C", "2i", 0.3416, 0.4996, 0.2599], ["C", "2i", 0.3672, 0.2973, 0.4557], ["C", "2i", 0.4273, 0.9926, 0.7148], ["H", "2i", 0.0355, 0.8701, 0.2147], ["H", "2i", 0.1322, 0.4074, 0.1083], ["H", "2i", 0.1743, 0.7065, 0.0374], ["H", "2i", 0.2094, 0.0815, 0.0069], ["H", "2i", 0.2223, 0.5274, 0.5556], ["H", "2i", 0.2698, 0.0175, 0.1531], ["H", "2i", 0.3242, 0.2121, 0.0651], ["H", "2i", 0.3116, 0.2067, 0.4217], ["H", "2i", 0.3167, 0.2753, 0.5549], ["H", "2i", 0.3691, 0.8152, 0.032], ["H", "2i", 0.3844, 0.6213, 0.0185], ["H", "2i", 0.4405, 0.0394, 0.6148], ["H", "2i", 0.4206, 0.0909, 0.7562], ["H", "2i", 0.4533, 0.0701, 0.269], ["H", "2i", 0.5121, 0.2875, 0.4404], ["H", "2i", 0.5132, 0.3463, 0.2211], ["O", "2i", 0.0856, 0.0927, 0.7932], ["O", "2i", 0.4123, 0.406, 0.1889], ["N", "2i", 0.2102, 0.7412, 0.2684], ["N", "2i", 0.2872, 0.7347, 0.7706], ["Br", "2i", 0.1055, 0.846, 0.479], ["Br", "2i", 0.1861, 0.4254, 0.8114]], "relaxed_in": "r²SCAN+rVV10", "starting_structure": "a measured one from the Crystallography Open Database"}, "values": {"filled_shells": {"C 2p": {"electrons_per_atom": 2.7, "centre_eV": -4.91, "lower_mark_eV": -8.7, "upper_mark_eV": -1.2}, "H 1s": {"electrons_per_atom": 0.6, "centre_eV": -5.18, "lower_mark_eV": -9.2, "upper_mark_eV": -3.0}, "O 2p": {"electrons_per_atom": 4.6, "centre_eV": -4.52, "lower_mark_eV": -9.0, "upper_mark_eV": -0.9}, "N 2p": {"electrons_per_atom": 3.6, "centre_eV": -4.25, "lower_mark_eV": -10.1, "upper_mark_eV": -1.3}, "Br 4p": {"electrons_per_atom": 5.0, "centre_eV": -2.42, "lower_mark_eV": -5.6, "upper_mark_eV": -1.2}}, "shares_within_0.3_eV_of_the_valence_band_top_percent": {"C 2p": 58, "O 2p": 20, "Br 4p": 14, "H 1s": 3, "N 2p": 2, "the rest": 2}, "shares_within_0.3_eV_of_the_conduction_band_bottom_percent": {"C 2p": 63, "N 2p": 22, "H 1s": 8, "Br 4p": 1, "O 2p": 1, "the rest": 6}, "shares_of_the_highest_filled_state_percent": {"C 2p": 58, "O 2p": 19, "Br 4p": 16, "H 1s": 3, "N 2p": 2, "the rest": 2}, "shares_of_the_lowest_empty_state_percent": {"C 2p": 63, "N 2p": 20, "H 1s": 9, "Br 4p": 2, "the rest": 6}}, "ground_state": {"method": "r²SCAN+rVV10", "program": "our DFT code", "energy_above_hull_meV_per_atom": 240, "magnetic_order": "none"}, "notes_on_the_results": {"notes": ["What a shell has below the lowest energy that is counted, as in the 2s bands of N, O and F, is left out, so its count can be short. That limit may run through a band here, so the marks and centres of N 2p may depend on it.", "The remaining notes are on the crystal's structure and ground state.", "Its volume ends 6% smaller than in the measured structure from which it began. The calculation leaves out thermal and zero-point expansion."]}, "run_times": {"this_property": ["Our DFT code, r²SCAN+rVV10 single point with density of states (72 atoms, 36 k-points, 336-point k-mesh for the density of states): 5.0 min on 16 vCPUs (Intel Xeon)."]}}